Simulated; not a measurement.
{"formula": "Li2CePrO2Te2", "space_group": "P4mm", "property": "band gap", "method": {"name": "HSE06, without phonons or spin–orbit coupling", "program": "our DFT code", "known_error": "We have no test on such magnets, and in our tests on 44 magnetic insulators of 3d metals HSE06 missed the measured gap by 0.7 eV on average."}, "notes": ["Whether the gap is direct is judged in the zone of the magnetic cell, which is 4 times as large as the crystal's primitive cell and folds its bands.", "Spin–orbit coupling, which is left out, may narrow this gap.", "In our tests on 257 tellurides, it took 0.2 eV off the gap in the median, and up to 0.6.", "Real 4f levels can lie within the gap, and absorb light below it.", "HSE06 with spin–orbit coupling isn't set up here for magnets.", "The remaining notes are on the crystal's structure and ground state.", "Pr is calculated as trivalent, with its 4f electrons held in the core, so their moment and levels are left out. Its PAW file is pslibrary's, regenerated with an added f projector that was set by agreement with VASP.", "r²SCAN can choose the wrong magnetic order, or give one to a crystal that really has none."], "caution": "The crystal's structure or ground state is in some doubt; see the notes after the results.", "structure": {"cell": {"a": 4.197, "c": 9.65}, "sites": [["Li", "2c", 0.5, 0, 0], ["Ce", "1a", 0, 0, 0.3819], ["Pr", "1b", 0.5, 0.5, 0.6173], ["O", "2c", 0.5, 0, 0.4976], ["Te", "1a", 0, 0, 0.8146], ["Te", "1b", 0.5, 0.5, 0.1812]], "relaxed_in": "r²SCAN", "starting_structure": "a calculated one from the Open Quantum Materials Database"}, "values": {"band_gap_eV": 2.71, "gap_type": "indirect", "least_direct_gap_eV": 2.75, "band_gap_with_spin_orbit_eV": null}, "ground_state": {"method": "r²SCAN", "program": "our DFT code", "energy_above_hull_meV_per_atom": 8, "band_gap_eV": 0.9, "magnetic_order_without_the_4f_moments_of_Pr": "antiferromagnetic", "kind_of_order_is_decided_in_this_method": false}, "notes_on_the_results": {"notes": ["The remaining notes are on the crystal's structure and ground state.", "r²SCAN leaves the 4f electron of trivalent Ce at the Fermi level, which can make an insulator a metal. A partly filled 4f shell has several states in r²SCAN, and a calculation can end in one that is up to 0.1 eV per atom above the lowest. Pr's filled 4f level can really lie above the anions' bands, and narrow the gap greatly. Pr₂O₃'s measured optical gap is 3.9 eV (quoted by Boust et al., arXiv:2110.00400), while in our test HSE06 gave 5.3 with Pr's 4f shell frozen.", "The magnetic order is undecided, since the states that were compared may fill their orbitals differently."]}, "run_times": {"this_property": ["Our DFT code, HSE06 single point with band energies (32 atoms, 3×3×3 k-mesh, bands at 7 k-points, spin-polarised): 43 min on 32 vCPUs (AMD EPYC)."]}}